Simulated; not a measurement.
{"material": "amorphous SiO₂/largely crystalline HfO₂ with an oxide layer of 75% Ga and 25% Ti", "family": "dipole layers between amorphous silica and largely crystalline hafnia", "design": {"dopant": "Ga", "codopant": "Ti", "share": 25}, "added_cations_1e14_per_cm2": {"Ga": 5.44, "Ti": 1.81}, "method": "Learned potentials made this structure. NEP89 quenched the two films, and PET-MAD relaxed them, and then, with every mass set to 25 u, melted the middle of the stack at 5000 K, held it at 3200 K for 4.5 ps, cooled it to 1400 K in 9 ps and then to 100 K, and relaxed it. r²SCAN at 500 eV (PAW, Γ point, dipole correction) then relaxed it for up to 12 steps, towards 0.12 eV/Å. Atoms tagged 0 stayed where the potentials put them, and those tagged 2 moved as one body. The undoped stacks' and crystalline oxides' values were calculated beforehand in the DFT code, with the same PAW files. A threshold shift is the vacuum step of a blank, which is the same stack with a layer of HfO₂, less this stack's.", "check_against_measurements": "This method missed its check: for six elements, differences between mean shifts were 0.32 V off, where 0.25 was allowed and predicting no change gives 0.44. That supports a large change's direction, and not its size. The other quantities are unchecked. No measured shift was compared for Ga. Measured with Ti alone, in other stacks: about +0.25 V for 1 nm of its oxide (Maeng et al., Applied Physics Letters 96, 082905, 2010).", "limits": "There is no silicon channel, gate metal or fixed charge, and the layer was put at the interface by hand. The potentials have no explicit long-range electrostatics. PET-MAD's energies favour large dipoles more than r²SCAN's do, so it probably exaggerates differences between layers. The slab's free faces can set its gap. The melt's height is fixed by an assumed volume for each oxide, which the added thickness mostly repeats.", "note": "This is one small glass. Its step scatters from glass to glass by 0.6 to 1.2 V, depending on the layer, so only the mean of many is a prediction. A state's shares are as the DFT code divides it among the atoms, and another division would give other shares.", "zero_of_the_shifts": "The blank only adds HfO₂ to HfO₂, which should shift nothing, yet its vacuum step lies 0.26 ± 0.05 V from that of the stack with no layer, for an unknown cause. So the zero of these shifts is unsure by about that much, and those from the blank were mostly more negative than the measured ones.", "threshold_shift_of_all_cells_V": {"mean": 0.077, "standard_error": 0.066, "cells": 128, "mean_from_the_stack_with_no_layer": 0.342}, "r2SCAN": {"vacuum_step_hafnia_less_silica_eV": -2.32, "slab_gap_eV": 3.081, "highest_filled_state_shares": {"O": 0.94, "Si": 0.04, "Hf": 0.0, "Ga": 0.0, "Ti": 0.02}, "lowest_empty_state_shares": {"O": 0.2, "Si": 0.0, "Hf": 0.03, "Ga": 0.02, "Ti": 0.74}, "threshold_shift_V": 1.572, "largest_force_left_eV_per_angstrom": 0.104, "dopants": {"Ga": {"effective_coordination_number": 3.86, "oxygen_bond_angstrom": 1.838, "share_of_its_oxygens_on_Si": 0.24, "share_of_its_oxygens_on_Hf": 0.53}, "Ti": {"effective_coordination_number": 4.25, "oxygen_bond_angstrom": 1.896, "share_of_its_oxygens_on_Si": 0.55, "share_of_its_oxygens_on_Hf": 0.27}}, "Si_O_Si_bridges": 44, "oxygens_on_one_Si": 9, "O_O_bonds": 0}, "structure_from_the_learned_potentials": {"cell_angstrom": [10.5, 10.5, 28.0], "elements": "O Si Si O Si Si O O O O O O O O Si Si O Si O O Si O Si O O O O O O O O O Si Si Si Si O Si O O O O O O O O O Si Si Si O O Si O Si Si Si O O Si O Si O O O O O O O O Si O O O O Hf O Hf Hf O O Hf O O Hf O O O O O O O O O Hf O O O O Hf Hf O Hf Hf Hf O O Hf O Hf O O Hf Hf Hf O Hf O Hf Hf O Hf O O O O O O O O O O O O Hf O O Hf O O Hf Hf O O Ga O O O O O Ga O Ti O Ga O Ga O O O O Ga O Ti Ga", "tags": "001111010100100111101010100001111000001110011111100001000101111000001001212112212111211222221112121212211222212222211212111111122121111222211212111111111111111111111", "positions_angstrom": [[3.792, 8.636, 7.388], [7.759, 6.128, 5.655], [9.256, 0.977, 8.969], [5.237, 9.084, 11.906], [10.38, 8.772, 8.532], [1.872, 9.487, 10.781], [2.529, 9.743, 5.459], [4.38, 4.955, 9.579], [0.84, 8.974, 7.262], [9.662, 7.381, 8.5], [9.82, 1.981, 7.791], [0.315, 0.647, 5.771], [0.708, 8.799, 9.912], [5.934, 2.507, 5.364], [5.158, 8.145, 8.129], [5.23, 10.431, 12.878], [8.922, 6.77, 11.963], [3.21, 1.052, 8.846], [4.186, 1.034, 12.327], [5.305, 6.587, 7.747], [10.124, 0.439, 11.745], [7.894, 6.068, 7.266], [5.505, 4.182, 10.484], [7.062, 10.428, 5.319], [6.062, 2.863, 9.729], [6.581, 5.103, 5.207], [7.075, 1.338, 7.517], [5.059, 8.904, 5.082], [7.426, 7.683, 5.246], [4.705, 8.011, 9.679], [2.75, 8.333, 11.492], [5.801, 10.484, 9.744], [7.835, 6.386, 10.759], [0.003, 4.905, 5.794], [1.467, 10.311, 6.544], [2.9, 5.617, 5.588], [6.392, 8.9, 7.387], [5.436, 4.038, 5.672], [4.603, 3.635, 11.792], [4.536, 6.54, 11.962], [7.831, 1.06, 9.782], [0.161, 3.307, 5.641], [8.515, 2.015, 5.468], [6.64, 5.253, 11.037], [1.112, 10.305, 11.991], [10.294, 1.005, 10.224], [3.133, 2.208, 10.046], [8.907, 8.179, 12.831], [6.162, 1.409, 8.899], [7.073, 1.446, 5.898], [10.377, 5.223, 7.393], [4.625, 1.343, 8.096], [3.629, 8.592, 5.752], [8.683, 5.432, 9.706], [6.535, 8.962, 5.748], [9.963, 1.967, 6.17], [4.356, 5.309, 8.012], [1.08, 6.425, 15.554], [9.2, 5.596, 5.073], [3.501, 2.346, 11.629], [2.892, 10.259, 9.802], [4.29, 7.925, 11.226], [9.274, 9.945, 8.422], [1.372, 5.433, 5.12], [4.016, 4.548, 5.001], [2.956, 5.472, 7.213], [5.168, 4.098, 7.287], [2.117, 0.875, 7.617], [9.521, 1.637, 12.608], [3.246, 7.139, 5.18], [9.157, 5.873, 8.246], [6.738, 0.349, 12.418], [4.405, 7.47, 22.999], [2.644, 1.072, 17.952], [0.908, 10.284, 22.954], [6.109, 10.459, 18.866], [4.445, 9.369, 19.405], [0.907, 3.664, 21.464], [4.408, 8.916, 21.477], [9.683, 4.244, 17.236], [6.159, 5.079, 20.983], [2.764, 5.419, 18.934], [7.799, 6.341, 18.836], [9.465, 6.812, 16.802], [4.406, 3.663, 21.466], [6.618, 4.076, 17.182], [2.337, 2.318, 15.727], [6.159, 10.329, 20.992], [0.906, 5.029, 22.939], [7.905, 10.283, 22.954], [7.909, 5.03, 22.939], [2.657, 5.078, 20.983], [7.972, 3.819, 19.354], [7.298, 7.909, 10.421], [2.675, 9.672, 18.505], [7.904, 2.226, 22.995], [6.118, 4.993, 14.102], [7.904, 7.47, 22.998], [6.312, 9.296, 17.234], [6.156, 6.325, 22.569], [7.812, 7.872, 17.568], [4.405, 2.224, 22.997], [0.907, 8.917, 21.479], [1.004, 1.08, 16.511], [8.25, 2.759, 17.695], [2.658, 2.549, 21.182], [9.657, 7.803, 21.188], [7.907, 8.916, 21.478], [9.656, 10.329, 20.998], [6.1, 5.129, 18.88], [6.156, 7.802, 21.186], [2.656, 10.33, 20.995], [9.656, 6.324, 22.569], [9.655, 1.082, 22.578], [2.656, 6.325, 22.569], [0.82, 9.366, 19.317], [9.997, 5.426, 18.91], [0.907, 2.226, 22.994], [9.535, 10.346, 18.888], [6.156, 1.078, 22.576], [1.36, 9.62, 16.651], [0.095, 8.278, 15.875], [2.937, 4.761, 14.107], [9.265, 9.279, 17.138], [0.943, 4.092, 19.366], [7.857, 1.099, 18.778], [10.107, 1.558, 17.87], [9.656, 2.55, 21.184], [4.411, 10.282, 22.951], [8.722, 5.447, 14.628], [4.408, 5.029, 22.94], [4.56, 6.354, 18.782], [1.112, 6.554, 18.67], [5.313, 1.457, 17.968], [5.007, 8.52, 15.798], [9.658, 5.078, 20.982], [6.155, 2.55, 21.183], [7.905, 3.665, 21.465], [2.657, 7.804, 21.187], [4.34, 3.793, 19.181], [3.908, 2.648, 17.243], [2.657, 1.08, 22.577], [7.903, 9.088, 19.337], [0.907, 7.47, 22.998], [2.833, 5.837, 15.618], [0.191, 3.602, 14.64], [3.564, 8.6, 17.046], [2.17, 2.65, 12.464], [6.611, 7.117, 16.08], [4.837, 2.781, 15.524], [9.416, 2.134, 14.319], [4.143, 6.882, 14.876], [7.026, 9.833, 10.865], [2.99, 4.686, 17.047], [6.402, 3.598, 15.342], [8.013, 2.632, 15.469], [7.218, 6.459, 14.463], [10.268, 0.733, 15.086], [9.047, 9.57, 11.858], [4.956, 9.94, 14.392], [10.034, 8.3, 13.996], [4.458, 5.483, 13.374], [7.46, 8.052, 13.596], [10.089, 5.148, 15.628], [1.987, 3.19, 14.143]]}, "structure_after_r2SCAN": {"cell_angstrom": [10.5, 10.5, 28.0], "elements": "O Si Si O Si Si O O O O O O O O Si Si O Si O O Si O Si O O O O O O O O O Si Si Si Si O Si O O O O O O O O O Si Si Si O O Si O Si Si Si O O Si O Si O O O O O O O O Si O O O O Hf O Hf Hf O O Hf O O Hf O O O O O O O O O Hf O O O O Hf Hf O Hf Hf Hf O O Hf O Hf O O Hf Hf Hf O Hf O Hf Hf O Hf O O O O O O O O O O O O Hf O O Hf O O Hf Hf O O Ga O O O O O Ga O Ti O Ga O Ga O O O O Ga O Ti Ga", "tags": "001111010100100111101010100001111000001110011111100001000101111000001001212112212111211222221112121212211222212222211212111111122121111222211212111111111111111111111", "positions_angstrom": [[3.792, 8.636, 7.388], [7.759, 6.128, 5.655], [9.262, 0.974, 8.953], [5.258, 9.114, 11.909], [10.387, 8.768, 8.533], [1.887, 9.501, 10.774], [2.529, 9.743, 5.459], [4.378, 4.954, 9.574], [0.84, 8.974, 7.262], [9.662, 7.379, 8.513], [9.82, 1.981, 7.791], [0.315, 0.647, 5.771], [0.724, 8.803, 9.911], [5.934, 2.507, 5.364], [5.158, 8.145, 8.129], [5.282, 10.49, 12.822], [8.919, 6.801, 11.949], [3.211, 1.064, 8.832], [4.225, 1.075, 12.26], [5.305, 6.587, 7.747], [10.152, 0.469, 11.69], [7.894, 6.068, 7.266], [5.537, 4.201, 10.441], [7.062, 10.428, 5.319], [6.09, 2.88, 9.702], [6.581, 5.103, 5.207], [7.075, 1.338, 7.517], [5.059, 8.904, 5.082], [7.426, 7.683, 5.246], [4.727, 8.075, 9.674], [2.771, 8.365, 11.504], [5.808, 10.52, 9.741], [7.851, 6.4, 10.735], [0.003, 4.905, 5.794], [1.467, 10.311, 6.544], [2.9, 5.617, 5.588], [6.392, 8.9, 7.387], [5.436, 4.038, 5.672], [4.66, 3.66, 11.766], [4.587, 6.563, 11.869], [7.845, 1.072, 9.766], [0.161, 3.307, 5.641], [8.515, 2.015, 5.468], [6.659, 5.266, 11.004], [1.13, 10.336, 11.971], [10.333, 1.012, 10.173], [3.153, 2.252, 9.997], [8.935, 8.239, 12.765], [6.162, 1.425, 8.884], [7.073, 1.446, 5.898], [10.377, 5.223, 7.393], [4.625, 1.343, 8.096], [3.629, 8.592, 5.752], [8.705, 5.43, 9.71], [6.535, 8.962, 5.748], [9.963, 1.967, 6.17], [4.356, 5.309, 8.012], [1.351, 6.582, 15.356], [9.2, 5.596, 5.073], [3.543, 2.383, 11.567], [2.903, 10.293, 9.812], [4.312, 7.97, 11.214], [9.268, 9.933, 8.434], [1.372, 5.433, 5.12], [4.016, 4.548, 5.001], [2.956, 5.472, 7.213], [5.168, 4.098, 7.287], [2.117, 0.875, 7.617], [9.534, 1.674, 12.526], [3.246, 7.139, 5.18], [9.157, 5.873, 8.246], [6.785, 0.38, 12.348], [4.742, 7.667, 22.8], [2.977, 1.161, 17.753], [1.244, 10.481, 22.755], [6.425, 10.625, 18.657], [4.768, 9.548, 19.207], [1.244, 3.861, 21.265], [4.744, 9.113, 21.278], [10.002, 4.414, 17.07], [6.496, 5.276, 20.784], [3.095, 5.62, 18.741], [8.142, 6.514, 18.685], [9.777, 6.975, 16.643], [4.743, 3.86, 21.268], [6.934, 4.21, 17.01], [2.583, 2.503, 15.606], [6.495, 10.526, 20.794], [1.243, 5.227, 22.74], [8.241, 10.48, 22.755], [8.246, 5.228, 22.74], [2.994, 5.275, 20.784], [8.303, 3.994, 19.169], [7.319, 7.923, 10.396], [2.983, 9.765, 18.303], [8.241, 2.423, 22.796], [6.35, 5.013, 13.958], [8.241, 7.668, 22.799], [6.629, 9.452, 17.028], [6.492, 6.523, 22.37], [8.123, 8.03, 17.399], [4.741, 2.421, 22.798], [1.244, 9.114, 21.281], [1.328, 1.183, 16.33], [8.583, 2.916, 17.528], [2.994, 2.746, 20.983], [9.994, 8.0, 20.989], [8.243, 9.114, 21.279], [9.992, 10.527, 20.799], [6.436, 5.309, 18.677], [6.492, 8.0, 20.987], [2.992, 10.527, 20.796], [9.992, 6.521, 22.37], [9.992, 1.279, 22.379], [2.993, 6.522, 22.37], [1.135, 9.542, 19.128], [10.32, 5.623, 18.715], [1.243, 2.423, 22.795], [9.848, 10.51, 18.689], [6.492, 1.275, 22.377], [1.701, 9.72, 16.451], [0.376, 8.434, 15.682], [3.134, 4.866, 13.984], [9.574, 9.442, 16.95], [1.275, 4.287, 19.174], [8.179, 1.256, 18.594], [10.428, 1.704, 17.663], [9.992, 2.748, 20.985], [4.747, 10.479, 22.752], [8.897, 5.535, 14.56], [4.744, 5.226, 22.741], [4.898, 6.533, 18.632], [1.443, 6.751, 18.474], [5.62, 1.643, 17.83], [5.298, 8.584, 15.661], [9.994, 5.275, 20.783], [6.491, 2.747, 20.984], [8.242, 3.862, 21.266], [2.994, 8.001, 20.988], [4.666, 3.979, 18.998], [4.184, 2.797, 17.102], [2.993, 1.278, 22.378], [8.23, 9.255, 19.149], [1.243, 7.667, 22.799], [3.105, 6.0, 15.45], [0.37, 3.723, 14.5], [3.868, 8.6, 16.909], [2.209, 2.697, 12.387], [6.857, 7.134, 16.064], [5.098, 2.872, 15.39], [9.658, 2.207, 14.213], [4.485, 6.942, 14.715], [7.065, 9.852, 10.811], [3.296, 4.853, 16.881], [6.676, 3.653, 15.211], [8.274, 2.672, 15.376], [7.367, 6.503, 14.401], [10.615, 0.815, 14.887], [9.067, 9.61, 11.784], [5.052, 10.071, 14.356], [10.109, 8.363, 13.876], [4.69, 5.441, 13.219], [7.51, 8.137, 13.58], [10.346, 5.308, 15.456], [2.156, 3.336, 14.03]]}, "run_times": ["melt and quench of 2 cells with the learned potential PET-MAD, 64 runs (165 atoms): 2,139 to 5,651 s each on 4 vCPUs (AMD EPYC, Intel Xeon).", "r²SCAN relaxation, 128 runs (165 atoms): 107 to 778 s each on 16 vCPUs (AMD EPYC, Intel Xeon).", "HSE06 single point, 4 runs (165 atoms): 545 to 797 s each on 16 vCPUs (AMD EPYC)."]}